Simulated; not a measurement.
{"formula": "Ag3PdF8", "space_group": "C222", "property": "magnetic moments under pressure", "method": {"name": "r²SCAN, from cells of slightly less and more volume with the shape and atoms relaxed, at 0 K", "program": "dft", "known_error": "In our tests of r²SCAN on three strongly magnetic metals, the net moment's fall with pressure was within 12% of the measured one in two of them, but three times too small in YFe₂, and in 29 crystals whose d ln m/d ln V was 1 or more, another meta-GGA found no magnetic order in half, and typically differed by a factor of two in the rest."}, "notes": ["The remaining notes are on the crystal's structure and ground state.", "Without a U, r²SCAN can turn an insulating oxide or halide with moments into a metal.", "r²SCAN can give a metal moments that are too large, or that the real one lacks, and can choose the wrong order."], "caution": "Some of these results are doubtful; see the notes after them.", "structure": {"cell": {"a": 5.573, "b": 10.806, "c": 6.856}, "sites": [["Ag", "2a", 0, 0, 0], ["Ag", "4k", 0.25, 0.25, 0.7568], ["Pd", "2d", 0, 0, 0.5], ["F", "4g", 0, 0.1956, 0], ["F", "4h", 0, 0.1795, 0.5], ["F", "8l", 0.2352, 0.0055, 0.7044]], "relaxed_in": "r²SCAN", "starting_structure": "a calculated one from the Alexandria database"}, "values": {"log_moment_slope_with_log_volume": null, "hydrostatic_bulk_modulus_GPa": 21.4}, "ground_state": {"method": "r²SCAN", "program": "dft", "energy_above_hull_meV_per_atom": 83, "magnetic_order": "ferromagnetic", "kind_of_order_is_decided_in_this_method": false}, "notes_on_the_results": {"notes": ["With 2% less and more volume (steps of 0.02 in ln V), and the shape and atoms relaxed, in the same magnetic order, the pressure changes by +0.47 and −0.39 GPa, which is a bulk modulus of 21.4 GPa. Each 1% of volume changes a by 0.75%, b by 0.28% and c by −0.04%.", "The integral of the spin density's size, which is 0.09 μB per atom, changes by −3.02% when squeezed and by +0.66% when stretched. Those make no single slope, as where the spin state changes. The squeezed side alone gives a d ln m/d ln V of 1.51 and the stretched side 0.33, and neither counts as a result.", "In this method a strain lowers the structure's energy, so it is mechanically unstable, and these results are for it with its symmetry kept.", "The remaining notes are on the crystal's structure and ground state.", "The crystal lies 83 meV per atom above another structure of this formula, one built by analogy with a form of CeAg₃F₈, in space group R-3m.", "The magnetic order is undecided, since the lowest states are too close to rank with confidence."]}, "run_times": {"this_property": ["r²SCAN relaxation in a fixed cell, 8 runs (12 atoms, 480 k-points, spin-polarised): from 57 s (3 steps) to 2.7 min (5 steps) on 16 vCPUs (Intel Xeon), summing to 14 min."]}}